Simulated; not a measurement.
{"formula": "Pt3AgB", "space_group": "R-3m", "property": "Bader charges", "method": {"name": "r²SCAN, with Bader's analysis of the density", "program": "our DFT code", "known_error": "In our tests on over 100 crystals, our DFT code's and VASP's mean charges of an element differed by 0.01 e in the median, and by about 0.3 e at most, in perchlorates, where our DFT code's match a calculation with all the electrons."}, "notes": ["A Bader charge is not an oxidation state: in a salt it's usually smaller, and in an alloy it also counts how the atoms share the space.", "Our own script averages the atoms' charges, and gives any maximum of the density on a bond between two like atoms of a non-metal or metalloid to those atoms.", "Electrons between the atoms, as in an electride, count as an atom's unless the density has a maximum there.", "The values leave out spin–orbit coupling."], "caution": "The crystal's structure or ground state is in some doubt; see the notes after the results.", "structure": {"cell": {"a": 5.66, "c": 15.687}, "sites": [["Pt", "18h", 0.165, 0.835, 0.4231], ["Ag", "6c", 0, 0, 0.0896], ["B", "6c", 0, 0, 0.3319]], "relaxed_in": "r²SCAN", "starting_structure": "a calculated one from the Alexandria database"}, "values": {"mean_charges_e": {"Pt": -0.27, "Ag": 0.28, "B": 0.52}, "mean_basin_volumes_Å3": {"Pt": 17.1, "Ag": 15.6, "B": 5.8}}, "ground_state": {"method": "r²SCAN", "program": "our DFT code", "energy_above_hull_meV_per_atom": 18, "magnetic_order": "none"}, "notes_on_the_results": {"notes": ["The remaining notes are on the crystal's structure and ground state.", "The crystal lies 18 meV per atom above another structure of this formula, one from OQMD in space group C2/m."]}, "run_times": {"this_property": ["Our DFT code, r²SCAN single point with Bader charges (10 atoms, 9×9×9 k-mesh): 73 s on 4 vCPUs (Intel Xeon)."]}}